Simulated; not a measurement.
{"formula": "Hf5NiRu4", "space_group": "P4/mmm", "property": "magnetic ground state among collinear orders", "method": {"name": "r²SCAN", "program": "dft", "known_error": "On metals of V to Ni other than oxides and halides in our tests, it told rightly whether a magnet has a net moment or is an antiferromagnet in 82 of 96, made strong magnets' net moments 14% too large on average, and gave moments to 13 of 22 that have no magnetic order. Its competing phases and elements may have used any of our builds. Put on one zero, their energies agreed within 0.13 meV per atom in nine of ten, but about one magnetic run in fifty ended in another state."}, "notes": ["The moments are spins alone, and a site's is that within a sphere whose radius is about 0.4 of its atom's shortest bond.", "A label such as Ru1 counts that element's sites, in the structure's order.", "The values with spin–orbit coupling rest on a further run, with no atom moved and the spins started along c. All the others leave it out.", "Plain r²SCAN's moments in the antiferromagnetic metals that we tested were about right where the measured ones are large, but 1 to 2 μB too high where those are about 2 μB or less. Plain r²SCAN also gives moments, small or large, to many metals that have no magnetic order."], "caution": "Some of these results are doubtful; see the notes after them.", "structure": {"cell": {"a": 3.225, "c": 16.042}, "sites": [["Hf", "1a", 0, 0, 0], ["Hf", "2g", 0, 0, 0.2017], ["Hf", "2g", 0, 0, 0.4033], ["Ni", "1d", 0.5, 0.5, 0.5], ["Ru", "2h", 0.5, 0.5, 0.101], ["Ru", "2h", 0.5, 0.5, 0.3029]], "relaxed_in": "r²SCAN", "starting_structure": "a calculated one from the Alexandria database"}, "values": {"magnetic_order": "antiferromagnetic", "kind_of_order_is_decided_in_this_method": true, "net_moment_μB_per_formula_unit": 0.0, "site_moments_μB": {"Ni": [0.67, -0.67], "Ru1": [0.04, -0.04], "Ru2": [0.04, -0.04]}, "with_spin_orbit": {"sizes_of_spin_moments_μB": {"Ni": 0.66}}, "without_it_on_the_same_k_points": {"sizes_of_spin_moments_μB": {"Ni": 0.67}}, "list_of_orders": [{"order": "spins opposed in all of the Ni–Ni pairs at 3.22 Å, none at 4.55 Å and half at 16.10 Å", "energy_meV_per_magnetic_atom": -27}, {"order": "spins opposed in all of the Ni–Ni pairs at 3.22 Å, none at 4.55 Å and all at 16.10 Å", "energy_meV_per_magnetic_atom": -26}, {"order": "the ground state's order (spins opposed in all of the Ni–Ni pairs at 3.22 Å, none at 4.55 Å and none at 16.10 Å)", "energy_meV_per_magnetic_atom": -26}, {"order": "spins opposed in half of the Ni–Ni pairs at 3.22 Å, all at 4.55 Å and all at 16.10 Å (0.5 μB on Ni)", "energy_meV_per_magnetic_atom": -7.3}, {"order": "parallel spins (0.5 μB on Ni)", "energy_meV_per_magnetic_atom": 0}]}, "ground_state": {"method": "r²SCAN", "program": "dft", "energy_above_hull_meV_per_atom": 37}, "notes_on_the_results": {"notes": ["By their coarse meshes of k-points, the list's energies can be several meV off.", "Spins are opposed in all of the Ni–Ni pairs at 3.22 Å and in none at 4.56 Å. The spins form alternating (110) layers, 2.3 Å apart.", "This is the lowest state found from nine collinear starts. The list's distances and energies, per Ni, are from rougher runs with fewer k-points, on the structure relaxed from parallel spins. With the two compared states relaxed and with the full k-points, this state lies 31 meV per Ni below parallel spins. The order that is lowest in the list has no final run to set against this one, so the pattern of the opposed spins is in doubt. The list leaves out further states, from −4.3 up."]}}